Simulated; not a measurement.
{"formula": "HfPdAu6", "space_group": "C2/m", "property": "optical response and colour of a metal", "method": {"name": "r²SCAN", "program": "dft", "known_error": "In our tests on 21 metals, its reflectance near 633 nm missed the measured one by 4 percentage points in the median, but by 19 to 28 in copper, TiN and AuAl₂, and in an earlier test by 38 in VN."}, "notes": ["The spectrum is that of independent particles, without local fields or spin–orbit coupling. The free electrons' damping isn't calculated, but taken as 0.1 eV. The transitions between bands are smeared by 0.1 eV, and their lifetimes, which would smooth peaks and dips, are left out.", "A reflectance is a flat surface's at normal incidence, and the colour is that of its mirror reflection in daylight. They and ε are means over polarisations. The film is free-standing and has that mean ε, and the sunlight is AM1.5G. The sphere is far smaller than the wavelength, and a value for a range is a mean over photon energy.", "r²SCAN puts the filled d bands of Au too high, so any transitions from them begin too low, in a true metal by some tenths of an eV.", "The lowest plasmon is taken as the first energy at which ε₁ rises through zero with an ε₂ under 2, or under 5 if that zero is sharp."], "structure": {"cell": {"a": 9.087, "b": 4.139, "c": 8.402, "beta": 118.11}, "sites": [["Hf", "2a", 0, 0, 0], ["Pd", "2c", 0, 0, 0.5], ["Au", "4i", 0.2478, 0, 0.375], ["Au", "4i", 0.2489, 0, 0.8726], ["Au", "4i", 0.499, 0, 0.7506]], "relaxed_in": "r²SCAN", "starting_structure": "a calculated one from the Alexandria database"}, "values": {"unscreened_plasma_energy_of_free_electrons_eV": 4.76, "least_unscreened_plasma_energy_over_polarisations_eV": 4.31, "polarisation_of_plasmon_and_onset": "in the direction in which the crystal conducts best", "lowest_plasmon_eV": null, "interband_onset_eV": null, "reflectance_percent": {"450 nm": 52, "550 nm": 51, "633 nm": 51, "650 nm": 52}, "permittivity_at_633_nm": {"ε1": 1.2, "ε2": 17}, "interband_ε2": {"0.5 eV": 68, "0.75 eV": 56, "1 eV": 30, "1.25 eV": 23, "1.5 eV": 22, "2 eV": 17, "3 eV": 16, "5 eV": 7.4}, "colour_CIELAB": {"L*": 77, "a*": 1, "b*": -1, "C*": 1}, "sunlight_absorbed_by_an_opaque_piece_percent": 41, "daylight_through_a_10_nm_film_percent": 25, "width_of_hyperbolic_range_eV": 0.0, "absorption_of_a_small_sphere_in_water_um2_per_um3": {"400 to 700 nm": 15, "700 to 1350 nm": 6.0}, "mean_interband_ε2_from_800_to_2500_nm": 38}, "ground_state": {"method": "r²SCAN", "program": "dft", "energy_above_hull_meV_per_atom": 44, "magnetic_order": "none"}, "notes_on_the_results": {"notes": ["The free electrons' plasma energy is 4.76 eV (5.2 at 4° from a, 4.7 along b and 4.3 nearly perpendicular to the ab plane). The plasmon is given for light polarised in the direction in which the crystal conducts best. That polarisation's ε₁ first rises through zero at 1.64 eV, but with an ε₂ of 15 that is too damped to count as a plasmon. That polarisation has no plasmon up to 24 eV.", "For light polarised in the direction in which the crystal conducts best, the ε₂ of the transitions between bands is already over 1 at 0.3 eV, the lowest energy that is looked at, so no onset is given.", "At 633 nm, by axis, ε is −5.2 + 15i along b, 2.9 + 18i along c and 5.9 + 18i perpendicular to the bc plane. Depending on the polarisation, the reflectance runs from 47 to 57%, a contrast of 10 points.", "The absorption of a small sphere of it in water has no strong, clear peak between 0.5 and 5 eV, but rises to 68 μm² per μm³ by 5 eV. The sphere's plasmon needs ε₁ near −3.5 and a small ε₂.", "From 1.64 eV to 2.39 eV, ε₁ is negative for one polarisation and positive for another, and that is the widest of several such stretches. But to count as hyperbolic it has to be larger in size than ε₂ in both, and no such range is 0.05 eV wide. Within that stretch it comes nearest at 1.96 eV, where ε is −5.2 + 15i along b and 5.9 + 18i perpendicular to the bc plane."]}, "run_times": {"this_property": ["r²SCAN single point with independent-particle optics (8 atoms, 480 k-points, 240-point k-mesh for the optics, 133 bands, k·p interpolation between the k-points): 3.5 min on 4 vCPUs (Intel Xeon)."]}}